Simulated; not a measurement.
{"formula": "La4Ti3O12", "space_group": "P-1", "property": "dielectric response", "method": {"name": "r²SCAN perturbation theory, at 0 K", "program": "dft", "known_error": "In our tests against measurements, in r²SCAN, electronic permittivities over 5, in transition metals' compounds, were typically 16% too high (12 crystals)."}, "notes": ["The indices and the reflectance, at normal incidence, hold well below the gap and above the vibrations, and the polarisability is by Clausius and Mossotti's relation. A single permittivity is a mean over directions, and the single index and the reflectance follow from the mean electronic permittivity. The principal indices are listed lowest first, and the birefringence is their spread.", "Tensors have x along a and y in the plane of a and b, and a Born tensor is that of the atom at its site's listed position, with a row for each direction of the field. An element's sites are numbered in the structure's order.", "The listed frequencies are harmonic, at Γ and transverse, with each degenerate set given once, and a negative one is imaginary. Stability away from Γ wasn't calculated.", "The remaining notes are on the crystal's structure and ground state.", "The gap in r²SCAN is typically 20 to 30% too narrow, by our tests."], "caution": "The crystal's structure or ground state is in some doubt; see the notes after the results.", "structure": {"cell": {"a": 5.537, "b": 5.646, "c": 7.913, "alpha": 91.42, "beta": 90.72, "gamma": 90.51}, "sites": [["La", "2i", 0.0113, 0.5392, 0.2678], ["La", "2i", 0.4891, 0.069, 0.2729], ["Ti", "1a", 0, 0, 0], ["Ti", "1b", 0, 0, 0.5], ["Ti", "1e", 0.5, 0.5, 0], ["O", "2i", 0.0777, 0.0104, 0.7569], ["O", "2i", 0.176, 0.2864, 0.4653], ["O", "2i", 0.2194, 0.2765, 0.0457], ["O", "2i", 0.2731, 0.7849, 0.0469], ["O", "2i", 0.2837, 0.8242, 0.4575], ["O", "2i", 0.412, 0.5158, 0.7732]], "relaxed_in": "r²SCAN", "starting_structure": "a calculated one from the Materials Project"}, "values": {"static_permittivity": null, "electronic_permittivity": 5.31, "ionic_permittivity": null, "refractive_index": 2.3, "principal_refractive_indices": [2.251, 2.308, 2.352], "birefringence": 0.101, "reflectance_below_the_gap": 0.156, "electronic_polarisability_Å3_per_formula_unit": 34.8, "static_permittivity_tensor": null, "electronic_permittivity_tensor": [[5.32, 0.02, 0.01], [0.02, 5.29, -0.23], [0.01, -0.23, 5.32]], "born_charges_e": [{"site": "La1", "mean": 4.32, "tensor": [[3.85, -0.08, 0.15], [-0.23, 4.72, -0.07], [0.5, -0.1, 4.4]]}, {"site": "La2", "mean": 4.26, "tensor": [[4.87, 0.52, -0.14], [0.13, 3.62, -0.37], [-0.33, -0.66, 4.3]]}, {"site": "Ti1", "mean": 6.34, "tensor": [[6.35, 0.33, 0.37], [-0.17, 6.4, -0.24], [-0.09, -0.08, 6.28]]}, {"site": "Ti2", "mean": 5.3, "tensor": [[4.99, -0.53, -0.25], [0.78, 5.2, -0.19], [-0.57, -0.35, 5.7]]}, {"site": "Ti3", "mean": 5.88, "tensor": [[6.31, -0.43, 0.2], [0.02, 6.0, -0.8], [0.16, -0.22, 5.34]]}, {"site": "O1", "mean": -2.96, "tensor": [[-2.34, 0.19, 0.23], [0.17, -1.97, 0.14], [0.28, 0.19, -4.55]]}, {"site": "O2", "mean": -2.82, "tensor": [[-2.0, -0.06, 0.26], [-0.09, -3.5, 0.51], [0.4, 0.53, -2.96]]}, {"site": "O3", "mean": -3.02, "tensor": [[-3.44, -1.32, -0.01], [-1.34, -3.61, -0.08], [-0.05, -0.12, -2.01]]}, {"site": "O4", "mean": -2.96, "tensor": [[-3.51, 1.32, 0.02], [1.38, -3.47, 0.08], [0.03, -0.01, -1.92]]}, {"site": "O5", "mean": -2.77, "tensor": [[-3.33, -0.02, 0.05], [-0.03, -2.11, -0.04], [0.26, 0.01, -2.88]]}, {"site": "O6", "mean": -2.81, "tensor": [[-2.93, -0.23, -0.71], [-0.3, -2.47, 0.45], [-0.84, 0.48, -3.04]]}], "infrared_active_frequencies_cm-1": [-188, -105, -64, 76, 100, 105, 156, 165, 171, 195, 211, 234, 245, 281, 291, 308, 321, 336, 350, 370, 387, 431, 452, 454, 471, 483, 496, 532, 561, 646], "permittivity_that_each_adds": null, "other_optical_frequencies_cm-1": [86, 94, 134, 140, 153, 169, 177, 194, 219, 266, 289, 314, 350, 377, 421, 427, 438, 454, 482, 493, 547, 646, 699, 727], "highest_polar_longitudinal_frequency_cm-1": 735}, "ground_state": {"method": "r²SCAN", "program": "dft", "energy_above_hull_meV_per_atom": 84, "magnetic_order": "none"}, "notes_on_the_results": {"notes": ["The static permittivity is too unsure to count as a result. A vibration at Γ is imaginary, at 188i cm⁻¹, so in r²SCAN the crystal would distort, unless zero-point motion or heat holds it. The ions' response holds only at a minimum. Moving the atoms along the vibration at 188i cm⁻¹ would lower the space group to P1. From the electrons and the real vibrations alone, the static permittivity would be principal values of 18.1, 22.0 and 26.9, with a mean of 22.3. That leaves out a polar vibration that came out imaginary or at zero, so a real crystal's value may be far higher for a field along that vibration's dipole.", "The lowest optical vibration's kinetic energy is 64% Ti and 36% O, and the highest one's 100% O.", "By site, the lowest vibration's kinetic energy is 46% Ti3, 20% O4 and 18% Ti1.", "The structure's symmetry forbids piezoelectricity.", "The remaining notes are on the crystal's structure and ground state.", "Another structure of this formula, a measured one (COD 1526720) in space group R-3, lies 75 meV per atom below the crystal."]}, "run_times": {"this_property": ["r²SCAN DFPT Γ-point phonons, permittivity and Born charges with their ground state (19 atoms, 64 k-points, further k-points of its own for the field's response): 47 s on 16 vCPUs (AMD EPYC)."]}}